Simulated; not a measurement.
{"formula": "Rb4Au2BiP", "space_group": "Amm2", "property": "effective masses", "method": {"name": "r²SCAN+rVV10 without spin–orbit coupling or phonons, as the bare bands' conductivity masses, averaged over each edge's carriers at 300 K", "program": "The DFT code and BoltzTraP2 26.3.1", "known_error": "Without spin–orbit coupling, masses in compounds of Tl, Pb, Bi, Po or At can be far off, and in our tests on two lead chalcogenides were about four times the measured ones or more."}, "notes": ["A carrier's mass is the harmonic mean over directions.", "The distance to the next band is the least at one k-point, among the states within 0.1 eV of the edge.", "Spin–orbit coupling on its heavy atoms can change the masses markedly.", "The remaining notes are on the crystal's structure and ground state.", "With spin–orbit coupling a gap in r²SCAN+rVV10 is usually too narrow, so it needn't be nearer the real one than the gap without."], "caution": "The crystal's structure or ground state is in some doubt; see the notes after the results.", "values": {"electron_mass_mₑ": 0.47, "electron_masses_by_direction_mₑ": {"along a": 0.29, "along b": 0.56, "along c": 0.81}, "electron_density_of_states_mass_mₑ": 0.51, "effective_density_of_conduction_states_at_300_K_per_cm3": 9.2e+18, "conduction_bottom_at": "Γ", "distance_to_the_next_conduction_band_eV": 0.11, "hole_mass_mₑ": 1.8, "hole_masses_by_direction_mₑ": {"along c": 1.5, "along b": 1.6, "along a": 2.8}, "hole_density_of_states_mass_mₑ": 1.7, "effective_density_of_valence_states_at_300_K_per_cm3": 5.7e+19, "valence_top_at": "Γ", "distance_to_the_next_valence_band_eV": 0.65}, "structure": {"cell": {"a": 6.752, "b": 10.652, "c": 7.685}, "sites": [["Rb", "4d", 0, 0.1626, 0], ["Rb", "4e", 0.5, 0.1752, 0.328], ["Au", "4c", 0.2767, 0, 0.6936], ["Bi", "2a", 0, 0, 0.4313], ["P", "2b", 0.5, 0, 0.9335]], "relaxed_in": "r²SCAN+rVV10", "starting_structure": "a calculated one from the Open Quantum Materials Database"}, "ground_state": {"method": "r²SCAN+rVV10", "program": "dft", "energy_above_hull_meV_per_atom": 16, "magnetic_order": "none"}, "notes_on_the_results": {"notes": ["The remaining notes are on the crystal's structure and ground state.", "Spin–orbit coupling narrows the gap in r²SCAN+rVV10 little, if at all. In our tests on such compounds of Pb, Bi or Po, that gap was typically 20 to 30% narrower than HSE06's, which may itself be too wide."]}, "run_times": {"this_property": ["r²SCAN+rVV10 single point with band energies (8 atoms, 36 k-points, bands at 42 k-points): 24 s on 4 vCPUs (Intel Xeon).", "r²SCAN+rVV10 single point with band energies, 5 runs (8 atoms, 36 k-points): from 7 s (bands at 191 k-points) to 33 s (bands at 320 k-points) on 16 vCPUs, summing to 99 s.", "BoltzTraP2, band interpolation and Boltzmann transport (8 atoms, 4 bands, 546 irreducible k-points): 13 s on 4 vCPUs (AMD EPYC).", "Together these used 29 vCPU-minutes."]}}